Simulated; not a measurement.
{"formula": "ScPS4", "space_group": "P-1", "property": "orbital make-up of the electronic states", "method": {"name": "r²SCAN+rVV10, with Löwdin's projections of the states", "program": "our DFT code", "known_error": "In our tests on 61 crystals, our DFT code and VASP agreed within 0.05 eV on a centre and 1 point on a share nine times in ten, but another choice of orbitals often changes a share by 10 to 60% of itself, and typically moves a centre by 0.1 eV, or by 0.3 for an early metal's d and 0.7 for a metal's p."}, "notes": ["Our DFT code projects the states on free atoms' orbitals, made orthogonal by Löwdin's method, and our own script averages over energy, so counts and shares are approximate.", "A shell's centre is the mean energy of the middle 80% of its filled states, over all its element's atoms, and its marks are the means around their 10% and 90% points. Its count includes its share of the bonds, so a formally empty shell has one too.", "Energies are from the valence-band top, and states are counted down to −17 eV. A shell may have gaps between its marks, so its centre is a mean and needn't be a level. Weight in a distant band can pull a mark far out, and the centre too.", "The shares of the highest filled and the lowest empty state are means over any states that are degenerate with them. Those within 0.3 eV can differ, since a flatter band nearby can outweigh that state.", "The rest of the states lies in shells that aren't named, such as most elements' outer s, or in no orbital, as between the atoms. Most metals' empty p shells aren't projected on, so their neighbours' counts and shares take in part of that weight.", "The d shell of Sc is wide enough to take in part of the neighbours' states, so its weight in the filled states can be too high.", "The remaining notes are on the crystal's structure and ground state.", "The gap in r²SCAN+rVV10 is typically 20 to 30% too narrow, by our tests."], "values": {"filled_shells": {"Sc 3d": {"electrons_per_atom": 1.6, "centre_eV": null, "lower_mark_eV": null, "upper_mark_eV": -0.6}, "P 3p": {"electrons_per_atom": 2.8, "centre_eV": null, "lower_mark_eV": null, "upper_mark_eV": -4.1}, "S 3p": {"electrons_per_atom": 4.6, "centre_eV": -2.39, "lower_mark_eV": -5.7, "upper_mark_eV": -0.6}}, "shares_within_0.3_eV_of_the_valence_band_top_percent": {"S 3p": 92, "Sc 3d": 5, "P 3p": 1, "the rest": 3}, "shares_within_0.3_eV_of_the_conduction_band_bottom_percent": {"Sc 3d": 58, "S 3p": 20, "P 3p": 1, "the rest": 21}, "shares_of_the_highest_filled_state_percent": {"S 3p": 91, "Sc 3d": 6, "the rest": 2}, "shares_of_the_lowest_empty_state_percent": {"Sc 3d": 54, "S 3p": 21, "P 3p": 1, "the rest": 25}}, "structure": {"cell": {"a": 6.199, "b": 6.452, "c": 6.679, "alpha": 85.72, "beta": 88.61, "gamma": 81.59}, "sites": [["Sc", "2i", 0.2056, 0.1967, 0.0648], ["P", "2i", 0.3095, 0.7653, 0.8086], ["S", "2i", 0.0835, 0.0285, 0.7451], ["S", "2i", 0.1161, 0.5366, 0.7827], ["S", "2i", 0.4031, 0.7817, 0.0998], ["S", "2i", 0.423, 0.2612, 0.3677]], "relaxed_in": "r²SCAN+rVV10", "starting_structure": "a calculated one from the Materials Project"}, "ground_state": {"method": "r²SCAN+rVV10", "program": "our DFT code", "energy_above_hull_meV_per_atom": 0, "magnetic_order": "none"}, "notes_on_the_results": {"notes": ["Part of Sc 3d lies far down, among the s bands, which pull its lower mark down to −9.2 eV, and can pull its centre too, which comes out at −2.40 eV, so neither is given as a value.", "Part of P 3p lies far down, among the s bands, which pull its lower mark down to −13.0 eV, and can pull its centre too, which comes out at −7.73 eV, so neither is given as a value."]}, "run_times": {"this_property": ["Our DFT code, r²SCAN+rVV10 single point with density of states (12 atoms, 4×4×4 k-mesh, 9×9×9 k-mesh for the density of states): 39 s on 16 vCPUs (AMD EPYC)."]}}